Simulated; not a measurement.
{"formula": "PtAgZn4", "space_group": "C2/m", "property": "optical response and colour of a metal", "method": {"name": "r²SCAN", "program": "dft", "known_error": "In our tests on 21 metals, its reflectance near 633 nm missed the measured one by 4 percentage points in the median, but by 19 to 28 in copper, TiN and AuAl₂, and in an earlier test by 38 in VN."}, "notes": ["The spectrum is that of independent particles, without local fields or spin–orbit coupling. The free electrons' damping isn't calculated, but taken as 0.1 eV. The transitions between bands are smeared by 0.1 eV, and their lifetimes, which would smooth peaks and dips, are left out.", "A reflectance is a flat surface's at normal incidence, and the colour is that of its mirror reflection in daylight. They and ε are means over polarisations. The film is free-standing and has that mean ε, and the sunlight is AM1.5G. The sphere is far smaller than the wavelength, and a value for a range is a mean over photon energy.", "The lowest plasmon is taken as the first energy at which ε₁ rises through zero with an ε₂ under 2, or under 5 if that zero is sharp. The strongest peak of energy loss can lie far higher. Over 8 eV ε₁ often grazes zero, so the plasmon can be many eV wide, and another zero could have counted. Its energy hasn't been tested against measurement."], "values": {"unscreened_plasma_energy_of_free_electrons_eV": 7.21, "least_unscreened_plasma_energy_over_polarisations_eV": 6.34, "polarisation_of_plasmon_and_onset": "in the direction in which the crystal conducts best", "lowest_plasmon_eV": 11.84, "interband_onset_eV": null, "reflectance_percent": {"450 nm": 56, "550 nm": 65, "633 nm": 67, "650 nm": 67}, "permittivity_at_633_nm": {"ε1": -11, "ε2": 15}, "interband_ε2": {"0.5 eV": 84, "0.75 eV": 49, "1 eV": 37, "1.25 eV": 22, "1.5 eV": 16, "2 eV": 15, "3 eV": 11, "5 eV": 6.4}, "plasmonic_quality_−ε1/ε2_at_633_nm": 0.73, "colour_CIELAB": {"L*": 84, "a*": -1, "b*": 7, "C*": 7}, "sunlight_absorbed_by_an_opaque_piece_percent": 26, "daylight_through_a_10_nm_film_percent": 28, "width_of_hyperbolic_range_eV": 0.0, "absorption_of_a_small_sphere_in_water_um2_per_um3": {"400 to 700 nm": 18, "700 to 1350 nm": 3.3}, "mean_interband_ε2_from_800_to_2500_nm": 38}, "structure": {"cell": {"a": 9.168, "b": 2.865, "c": 7.237, "beta": 113.24}, "sites": [["Pt", "2a", 0, 0, 0], ["Ag", "2c", 0, 0, 0.5], ["Zn", "4i", 0.329, 0, 0.6732], ["Zn", "4i", 0.3348, 0, 0.1584]], "relaxed_in": "r²SCAN", "starting_structure": "a calculated one from the Alexandria database"}, "ground_state": {"method": "r²SCAN", "program": "dft", "energy_above_hull_meV_per_atom": 75, "magnetic_order": "none"}, "notes_on_the_results": {"notes": ["The free electrons' plasma energy is 7.21 eV (8.0 at 27° from c, 7.2 at 50° from a and 6.3 along b). The plasmon is given for light polarised in the direction in which the crystal conducts best. With the transitions between bands, the lowest plasmon lies at 11.84 eV, where that polarisation's ε₁ rises through zero and ε₂, with the free electrons' part, is 1.8.", "For light polarised in the direction in which the crystal conducts best, the ε₂ of the transitions between bands is already over 1 at 0.3 eV, the lowest energy that is looked at, so no onset is given. A clear window, in which it stays under 1 just above the plasmon, is looked for only where the plasmon lies under 5 eV.", "At 633 nm, by axis, ε is −19 + 15i along c, −9.3 + 13i along b and −5.2 + 18i perpendicular to the bc plane. Depending on the polarisation, the reflectance runs from 58 to 77%, a contrast of 19 points.", "The absorption of a small sphere of it in water has no strong, clear peak between 0.5 and 5 eV, but rises to 87 μm² per μm³ by 5 eV. The sphere's plasmon needs ε₁ near −3.5 and a small ε₂.", "From 2.78 eV to 3.03 eV, ε₁ is negative for one polarisation and positive for another. But to count as hyperbolic it has to be larger in size than ε₂ in both, and no such range is 0.05 eV wide. Within that stretch it comes nearest at 2.92 eV, where ε is −8.6 + 9.1i along c and 0.34 + 12i along b."]}, "run_times": {"this_property": ["r²SCAN single point with independent-particle optics (6 atoms, 735 k-points, 77 bands, k·p interpolation between the k-points): 54 s on 4 vCPUs (AMD EPYC)."]}}